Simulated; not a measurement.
{"formula": "TiN", "space_group": "Fm-3m", "property": "optical phonons", "units": {"highest phonon at Γ without LO–TO splitting": "cm⁻¹", "highest phonon at Γ with LO–TO splitting": "cm⁻¹", "TO phonon at Γ": "cm⁻¹", "LO phonon at Γ": "cm⁻¹"}, "notes": ["The starting structure is a measured one from the Crystallography Open Database, with 2 atoms in the primitive cell.", "Each ground state has the lowest of a few collinear magnetic orders, which needn't be the real crystal's.", "A method without structure_from relaxed the crystal itself. Its time sums all of its runs on this crystal, with any search of magnetic orders. A method with structure_from starts from that ground state, whose runs its time leaves out, and so does one with relaxed_again_from, which then relaxes the crystal by its own method. Runs on elements and free atoms, which many crystals share, are mostly left out too. Machines differ, so like runs' times can differ severalfold. K-points are counted before symmetry."], "calculated": {"learned potentials": [{"method": "PET-MAD, harmonic, on a structure that the potential relaxed and DFT didn't", "program": "the learned potential PET-MAD", "relaxed_again_from": "r²SCAN", "calculation": "harmonic phonons in a learned potential", "values": {"highest phonon at Γ without LO–TO splitting": 535, "TO phonon at Γ": 535}, "vCPU_hours": 0.024, "longest_run": "phonopy, phonon spectrum and thermal properties from given force constants (2 atoms): 2 s on 4 vCPUs (Intel Xeon)"}, {"method": "PET-OMAD, harmonic, on a structure that the potential relaxed and DFT didn't", "program": "the learned potential PET-OMAD", "relaxed_again_from": "r²SCAN", "calculation": "harmonic phonons in a learned potential", "values": {"highest phonon at Γ without LO–TO splitting": 534, "TO phonon at Γ": 534}, "vCPU_hours": 0.019, "longest_run": "phonopy, phonon spectrum and thermal properties from given force constants (2 atoms): 2 s on 4 vCPUs (Intel Xeon)"}, {"method": "PET-OMat, harmonic, on a structure that the potential relaxed and DFT didn't", "program": "the learned potential PET-OMat", "relaxed_again_from": "r²SCAN", "calculation": "harmonic phonons in a learned potential", "values": {"highest phonon at Γ without LO–TO splitting": 487, "TO phonon at Γ": 487}, "vCPU_hours": 0.019, "longest_run": "phonopy, phonon spectrum and thermal properties from given force constants (2 atoms): 2 s on 4 vCPUs (Intel Xeon)"}], "the local density approximation": [{"method": "LDA", "program": "our DFT code", "structure_from": "LDA", "calculation": "lattice dynamics at Γ", "qualified_as": {"highest phonon at Γ with LO–TO splitting": "the same as without the splitting, since it is a metal in LDA", "LO phonon at Γ": "the same as its TO mode, since it is a metal in this method"}, "values": {"highest phonon at Γ without LO–TO splitting": 553, "highest phonon at Γ with LO–TO splitting": 553, "TO phonon at Γ": 553, "LO phonon at Γ": 553}, "vCPU_hours": 0.022, "longest_run": "Our DFT code, LDA DFPT Γ-point phonons with their ground state (2 atoms, 22×22×22 k-mesh): 20 s on 4 vCPUs (Intel Xeon)"}], "GGAs": [{"method": "AM05", "program": "VASP 6.6.1", "structure_from": "AM05", "calculation": "lattice dynamics at Γ", "qualified_as": {"highest phonon at Γ with LO–TO splitting": "the same as without the splitting, since it is a metal in AM05", "LO phonon at Γ": "the same as its TO mode, since it is a metal in this method"}, "values": {"highest phonon at Γ without LO–TO splitting": 537, "highest phonon at Γ with LO–TO splitting": 537, "TO phonon at Γ": 537, "LO phonon at Γ": 537}}, {"method": "BLYP", "program": "our DFT code", "structure_from": "BLYP", "calculation": "lattice dynamics at Γ", "qualified_as": {"highest phonon at Γ with LO–TO splitting": "the same as without the splitting, since it is a metal in BLYP", "LO phonon at Γ": "the same as its TO mode, since it is a metal in this method"}, "values": {"highest phonon at Γ without LO–TO splitting": 469, "highest phonon at Γ with LO–TO splitting": 469, "TO phonon at Γ": 469, "LO phonon at Γ": 469}, "vCPU_hours": 0.05, "longest_run": "Our DFT code, BLYP DFPT Γ-point phonons with their ground state (2 atoms, 22×22×22 k-mesh): 45 s on 4 vCPUs (Intel Xeon)"}, {"method": "PBE", "program": "our DFT code", "structure_from": "PBE", "calculation": "lattice dynamics at Γ", "qualified_as": {"highest phonon at Γ with LO–TO splitting": "the same as without the splitting, since it is a metal in PBE", "LO phonon at Γ": "the same as its TO mode, since it is a metal in this method"}, "values": {"highest phonon at Γ without LO–TO splitting": 506, "highest phonon at Γ with LO–TO splitting": 506, "TO phonon at Γ": 506, "LO phonon at Γ": 506}, "vCPU_hours": 0.018, "longest_run": "Our DFT code, PBE DFPT Γ-point phonons with their ground state (2 atoms, 22×22×22 k-mesh): 16 s on 4 vCPUs (Intel Xeon)"}, {"method": "PBEsol", "program": "our DFT code", "structure_from": "PBEsol", "calculation": "lattice dynamics at Γ", "qualified_as": {"highest phonon at Γ with LO–TO splitting": "the same as without the splitting, since it is a metal in PBEsol", "LO phonon at Γ": "the same as its TO mode, since it is a metal in this method"}, "values": {"highest phonon at Γ without LO–TO splitting": 536, "highest phonon at Γ with LO–TO splitting": 536, "TO phonon at Γ": 536, "LO phonon at Γ": 536}, "vCPU_hours": 0.022, "longest_run": "Our DFT code, PBEsol DFPT Γ-point phonons with their ground state (2 atoms, 22×22×22 k-mesh): 20 s on 4 vCPUs (Intel Xeon)"}, {"method": "PBEsol, harmonic, on the crystal relaxed again in that", "program": "our DFT code", "relaxed_again_from": "r²SCAN", "calculation": "harmonic phonons", "values": {"highest phonon at Γ without LO–TO splitting": 535, "TO phonon at Γ": 535}, "vCPU_hours": 1.3, "longest_run": "Our DFT code, PBEsol single point (8 atoms, 3,456 k-points): 75 s on 16 vCPUs (Intel Xeon)"}, {"method": "revPBE", "program": "our DFT code", "structure_from": "revPBE", "calculation": "lattice dynamics at Γ", "qualified_as": {"highest phonon at Γ with LO–TO splitting": "the same as without the splitting, since it is a metal in revPBE", "LO phonon at Γ": "the same as its TO mode, since it is a metal in this method"}, "values": {"highest phonon at Γ without LO–TO splitting": 493, "highest phonon at Γ with LO–TO splitting": 493, "TO phonon at Γ": 493, "LO phonon at Γ": 493}, "vCPU_hours": 0.051, "longest_run": "Our DFT code, revPBE DFPT Γ-point phonons with their ground state (2 atoms, 22×22×22 k-mesh): 46 s on 4 vCPUs (Intel Xeon)"}, {"method": "RPBE", "program": "our DFT code", "structure_from": "RPBE", "calculation": "lattice dynamics at Γ", "qualified_as": {"highest phonon at Γ with LO–TO splitting": "the same as without the splitting, since it is a metal in RPBE", "LO phonon at Γ": "the same as its TO mode, since it is a metal in this method"}, "values": {"highest phonon at Γ without LO–TO splitting": 488, "highest phonon at Γ with LO–TO splitting": 488, "TO phonon at Γ": 488, "LO phonon at Γ": 488}, "vCPU_hours": 0.027, "longest_run": "Our DFT code, RPBE DFPT Γ-point phonons with their ground state (2 atoms, 22×22×22 k-mesh): 24 s on 4 vCPUs (Intel Xeon)"}], "GGAs with dispersion forces": [{"method": "BEEF-vdW", "program": "VASP 6.6.1", "structure_from": "BEEF-vdW", "calculation": "lattice dynamics at Γ", "qualified_as": {"highest phonon at Γ with LO–TO splitting": "the same as without the splitting, since it is a metal in BEEF-vdW", "LO phonon at Γ": "the same as its TO mode, since it is a metal in this method"}, "values": {"highest phonon at Γ without LO–TO splitting": 504, "highest phonon at Γ with LO–TO splitting": 504, "TO phonon at Γ": 504, "LO phonon at Γ": 504}}, {"method": "optB86b-vdW", "program": "VASP 6.6.1", "structure_from": "optB86b-vdW", "calculation": "lattice dynamics at Γ", "qualified_as": {"highest phonon at Γ with LO–TO splitting": "the same as without the splitting, since it is a metal in optB86b-vdW", "LO phonon at Γ": "the same as its TO mode, since it is a metal in this method"}, "values": {"highest phonon at Γ without LO–TO splitting": 528, "highest phonon at Γ with LO–TO splitting": 528, "TO phonon at Γ": 528, "LO phonon at Γ": 528}}, {"method": "optB88-vdW", "program": "VASP 6.6.1", "structure_from": "optB88-vdW", "calculation": "lattice dynamics at Γ", "qualified_as": {"highest phonon at Γ with LO–TO splitting": "the same as without the splitting, since it is a metal in optB88-vdW", "LO phonon at Γ": "the same as its TO mode, since it is a metal in this method"}, "values": {"highest phonon at Γ without LO–TO splitting": 515, "highest phonon at Γ with LO–TO splitting": 515, "TO phonon at Γ": 515, "LO phonon at Γ": 515}}, {"method": "PBE+D3", "program": "our DFT code", "structure_from": "PBE+D3", "calculation": "lattice dynamics at Γ", "qualified_as": {"highest phonon at Γ with LO–TO splitting": "the same as without the splitting, since it is a metal in PBE+D3", "LO phonon at Γ": "the same as its TO mode, since it is a metal in this method"}, "values": {"highest phonon at Γ without LO–TO splitting": 538, "highest phonon at Γ with LO–TO splitting": 538, "TO phonon at Γ": 538, "LO phonon at Γ": 538}, "vCPU_hours": 0.041, "longest_run": "Our DFT code, PBE+D3 DFPT Γ-point phonons with their ground state (2 atoms, 22×22×22 k-mesh): 37 s on 4 vCPUs (Intel Xeon)"}, {"method": "rev-vdW-DF2", "program": "VASP 6.6.1", "structure_from": "rev-vdW-DF2", "calculation": "lattice dynamics at Γ", "qualified_as": {"highest phonon at Γ with LO–TO splitting": "the same as without the splitting, since it is a metal in rev-vdW-DF2", "LO phonon at Γ": "the same as its TO mode, since it is a metal in this method"}, "values": {"highest phonon at Γ without LO–TO splitting": 526, "highest phonon at Γ with LO–TO splitting": 526, "TO phonon at Γ": 526, "LO phonon at Γ": 526}}, {"method": "revPBE+D3", "program": "our DFT code", "structure_from": "revPBE+D3", "calculation": "lattice dynamics at Γ", "qualified_as": {"highest phonon at Γ with LO–TO splitting": "the same as without the splitting, since it is a metal in revPBE+D3", "LO phonon at Γ": "the same as its TO mode, since it is a metal in this method"}, "values": {"highest phonon at Γ without LO–TO splitting": 556, "highest phonon at Γ with LO–TO splitting": 556, "TO phonon at Γ": 556, "LO phonon at Γ": 556}, "vCPU_hours": 0.049, "longest_run": "Our DFT code, revPBE+D3 DFPT Γ-point phonons with their ground state (2 atoms, 22×22×22 k-mesh): 44 s on 4 vCPUs (Intel Xeon)"}, {"method": "rVV10", "program": "VASP 6.6.1", "structure_from": "rVV10", "calculation": "lattice dynamics at Γ", "qualified_as": {"highest phonon at Γ with LO–TO splitting": "the same as without the splitting, since it is a metal in rVV10", "LO phonon at Γ": "the same as its TO mode, since it is a metal in this method"}, "values": {"highest phonon at Γ without LO–TO splitting": 496, "highest phonon at Γ with LO–TO splitting": 496, "TO phonon at Γ": 496, "LO phonon at Γ": 496}}, {"method": "vdW-DF-cx", "program": "VASP 6.6.1", "structure_from": "vdW-DF-cx", "calculation": "lattice dynamics at Γ", "qualified_as": {"highest phonon at Γ with LO–TO splitting": "the same as without the splitting, since it is a metal in vdW-DF-cx", "LO phonon at Γ": "the same as its TO mode, since it is a metal in this method"}, "values": {"highest phonon at Γ without LO–TO splitting": 537, "highest phonon at Γ with LO–TO splitting": 537, "TO phonon at Γ": 537, "LO phonon at Γ": 537}}, {"method": "vdW-DF2", "program": "VASP 6.6.1", "structure_from": "vdW-DF2", "calculation": "lattice dynamics at Γ", "qualified_as": {"highest phonon at Γ with LO–TO splitting": "the same as without the splitting, since it is a metal in vdW-DF2", "LO phonon at Γ": "the same as its TO mode, since it is a metal in this method"}, "values": {"highest phonon at Γ without LO–TO splitting": 459, "highest phonon at Γ with LO–TO splitting": 459, "TO phonon at Γ": 459, "LO phonon at Γ": 459}}, {"method": "vdW-DF3-opt2", "program": "VASP 6.6.1", "structure_from": "vdW-DF3-opt2", "calculation": "lattice dynamics at Γ", "qualified_as": {"highest phonon at Γ with LO–TO splitting": "the same as without the splitting, since it is a metal in vdW-DF3-opt2", "LO phonon at Γ": "the same as its TO mode, since it is a metal in this method"}, "values": {"highest phonon at Γ without LO–TO splitting": 530, "highest phonon at Γ with LO–TO splitting": 530, "TO phonon at Γ": 530, "LO phonon at Γ": 530}}], "meta-GGAs": [{"method": "LAK", "program": "VASP 6.6.1", "structure_from": "LAK", "calculation": "lattice dynamics at Γ", "qualified_as": {"highest phonon at Γ with LO–TO splitting": "the same as without the splitting, since it is a metal in LAK", "LO phonon at Γ": "the same as its TO mode, since it is a metal in this method"}, "values": {"highest phonon at Γ without LO–TO splitting": 523, "highest phonon at Γ with LO–TO splitting": 523, "TO phonon at Γ": 523, "LO phonon at Γ": 523}}, {"method": "MS2", "program": "VASP 6.6.1", "structure_from": "MS2", "calculation": "lattice dynamics at Γ", "qualified_as": {"highest phonon at Γ with LO–TO splitting": "the same as without the splitting, since it is a metal in MS2", "LO phonon at Γ": "the same as its TO mode, since it is a metal in this method"}, "values": {"highest phonon at Γ without LO–TO splitting": 546, "highest phonon at Γ with LO–TO splitting": 546, "TO phonon at Γ": 546, "LO phonon at Γ": 546}}, {"method": "OFR2", "program": "VASP 6.6.1", "structure_from": "OFR2", "calculation": "lattice dynamics at Γ", "qualified_as": {"highest phonon at Γ with LO–TO splitting": "the same as without the splitting, since it is a metal in OFR2", "LO phonon at Γ": "the same as its TO mode, since it is a metal in this method"}, "values": {"highest phonon at Γ without LO–TO splitting": 532, "highest phonon at Γ with LO–TO splitting": 532, "TO phonon at Γ": 532, "LO phonon at Γ": 532}}, {"method": "revTPSS", "program": "VASP 6.6.1", "structure_from": "revTPSS", "calculation": "lattice dynamics at Γ", "qualified_as": {"highest phonon at Γ with LO–TO splitting": "the same as without the splitting, since it is a metal in revTPSS", "LO phonon at Γ": "the same as its TO mode, since it is a metal in this method"}, "values": {"highest phonon at Γ without LO–TO splitting": 545, "highest phonon at Γ with LO–TO splitting": 545, "TO phonon at Γ": 545, "LO phonon at Γ": 545}}, {"method": "r²SCAN", "program": "our DFT code", "structure_from": "r²SCAN", "calculation": "lattice dynamics at Γ", "qualified_as": {"highest phonon at Γ with LO–TO splitting": "the same as without the splitting, since it is a metal in r²SCAN", "LO phonon at Γ": "the same as its TO mode, since it is a metal in this method"}, "values": {"highest phonon at Γ without LO–TO splitting": 523, "highest phonon at Γ with LO–TO splitting": 523, "TO phonon at Γ": 523, "LO phonon at Γ": 523}, "vCPU_hours": 0.19, "longest_run": "Our DFT code, r²SCAN DFPT Γ-point phonons with their ground state (2 atoms, 22×22×22 k-mesh): 43 s on 16 vCPUs (Intel Xeon)"}, {"method": "r²SCAN+D3", "program": "our DFT code", "structure_from": "r²SCAN+D3", "calculation": "lattice dynamics at Γ", "qualified_as": {"highest phonon at Γ with LO–TO splitting": "the same as without the splitting, since it is a metal in r²SCAN+D3", "LO phonon at Γ": "the same as its TO mode, since it is a metal in this method"}, "values": {"highest phonon at Γ without LO–TO splitting": 537, "highest phonon at Γ with LO–TO splitting": 537, "TO phonon at Γ": 537, "LO phonon at Γ": 537}, "vCPU_hours": 0.29, "longest_run": "Our DFT code, r²SCAN+D3 DFPT Γ-point phonons with their ground state (2 atoms, 22×22×22 k-mesh): 66 s on 16 vCPUs (Intel Xeon)"}, {"method": "r²SCAN+D4", "program": "our DFT code", "structure_from": "r²SCAN+D4", "calculation": "lattice dynamics at Γ", "qualified_as": {"highest phonon at Γ with LO–TO splitting": "the same as without the splitting, since it is a metal in r²SCAN+D4", "LO phonon at Γ": "the same as its TO mode, since it is a metal in this method"}, "values": {"highest phonon at Γ without LO–TO splitting": 530, "highest phonon at Γ with LO–TO splitting": 530, "TO phonon at Γ": 530, "LO phonon at Γ": 530}, "vCPU_hours": 0.031, "longest_run": "Our DFT code, r²SCAN+D4 finite-difference Γ-point phonons with their ground state (2 atoms, 22×22×22 k-mesh): 7 s on 16 vCPUs (Intel Xeon)"}, {"method": "r²SCAN+rVV10", "program": "our DFT code", "structure_from": "r²SCAN+rVV10", "calculation": "lattice dynamics at Γ", "qualified_as": {"highest phonon at Γ with LO–TO splitting": "the same as without the splitting, since it is a metal in r²SCAN+rVV10", "LO phonon at Γ": "the same as its TO mode, since it is a metal in this method"}, "values": {"highest phonon at Γ without LO–TO splitting": 531, "highest phonon at Γ with LO–TO splitting": 531, "TO phonon at Γ": 531, "LO phonon at Γ": 531}, "vCPU_hours": 0.031, "longest_run": "Our DFT code, r²SCAN+rVV10 finite-difference Γ-point phonons with their ground state (2 atoms, 22×22×22 k-mesh): 7 s on 16 vCPUs (Intel Xeon)"}, {"method": "r²SCAN, harmonic", "program": "our DFT code", "structure_from": "r²SCAN", "calculation": "harmonic phonons", "qualified_as": {"highest phonon at Γ with LO–TO splitting": "the same as without the splitting, since it is a metal in r²SCAN"}, "values": {"highest phonon at Γ without LO–TO splitting": 522, "highest phonon at Γ with LO–TO splitting": 522, "TO phonon at Γ": 522}, "vCPU_hours": 2.3, "longest_run": "Our DFT code, r²SCAN single point (8 atoms, 3,456 k-points): 2.1 min on 16 vCPUs (Intel Xeon)"}, {"method": "r²SCAN-L", "program": "VASP 6.6.1", "structure_from": "r²SCAN-L", "calculation": "lattice dynamics at Γ", "qualified_as": {"highest phonon at Γ with LO–TO splitting": "the same as without the splitting, since it is a metal in r²SCAN-L", "LO phonon at Γ": "the same as its TO mode, since it is a metal in this method"}, "values": {"highest phonon at Γ without LO–TO splitting": 518, "highest phonon at Γ with LO–TO splitting": 518, "TO phonon at Γ": 518, "LO phonon at Γ": 518}}, {"method": "SCAN", "program": "VASP 6.6.1", "structure_from": "SCAN", "calculation": "lattice dynamics at Γ", "qualified_as": {"highest phonon at Γ with LO–TO splitting": "the same as without the splitting, since it is a metal in SCAN", "LO phonon at Γ": "the same as its TO mode, since it is a metal in this method"}, "values": {"highest phonon at Γ without LO–TO splitting": 531, "highest phonon at Γ with LO–TO splitting": 531, "TO phonon at Γ": 531, "LO phonon at Γ": 531}}], "hybrid functionals": [{"method": "B3LYP", "program": "our DFT code", "structure_from": "B3LYP", "calculation": "lattice dynamics at Γ", "qualified_as": {"highest phonon at Γ with LO–TO splitting": "the same as without the splitting, since it is a metal in B3LYP", "LO phonon at Γ": "the same as its TO mode, since it is a metal in this method"}, "values": {"highest phonon at Γ without LO–TO splitting": 509, "highest phonon at Γ with LO–TO splitting": 509, "TO phonon at Γ": 509, "LO phonon at Γ": 509}, "vCPU_hours": 0.49, "longest_run": "Our DFT code, B3LYP finite-difference Γ-point phonons with their ground state (2 atoms, 22×22×22 k-mesh): 55 s on 32 vCPUs (AMD EPYC)"}, {"method": "HSE06", "program": "our DFT code", "structure_from": "HSE06", "calculation": "lattice dynamics at Γ", "qualified_as": {"highest phonon at Γ with LO–TO splitting": "the same as without the splitting, since it is a metal in HSE06", "LO phonon at Γ": "the same as its TO mode, since it is a metal in this method"}, "values": {"highest phonon at Γ without LO–TO splitting": 550, "highest phonon at Γ with LO–TO splitting": 550, "TO phonon at Γ": 550, "LO phonon at Γ": 550}, "vCPU_hours": 0.55, "longest_run": "Our DFT code, HSE06 finite-difference Γ-point phonons with their ground state (2 atoms, 22×22×22 k-mesh): 61 s on 32 vCPUs (AMD EPYC)"}, {"method": "HSE06+D3", "program": "our DFT code", "structure_from": "HSE06+D3", "calculation": "lattice dynamics at Γ", "qualified_as": {"highest phonon at Γ with LO–TO splitting": "the same as without the splitting, since it is a metal in HSE06+D3", "LO phonon at Γ": "the same as its TO mode, since it is a metal in this method"}, "values": {"highest phonon at Γ without LO–TO splitting": 588, "highest phonon at Γ with LO–TO splitting": 588, "TO phonon at Γ": 588, "LO phonon at Γ": 588}, "vCPU_hours": 0.48, "longest_run": "Our DFT code, HSE06+D3 finite-difference Γ-point phonons with their ground state (2 atoms, 22×22×22 k-mesh): 53 s on 32 vCPUs (AMD EPYC)"}, {"method": "HSEsol", "program": "our DFT code", "structure_from": "HSEsol", "calculation": "lattice dynamics at Γ", "qualified_as": {"highest phonon at Γ with LO–TO splitting": "the same as without the splitting, since it is a metal in HSEsol", "LO phonon at Γ": "the same as its TO mode, since it is a metal in this method"}, "values": {"highest phonon at Γ without LO–TO splitting": 568, "highest phonon at Γ with LO–TO splitting": 568, "TO phonon at Γ": 568, "LO phonon at Γ": 568}, "vCPU_hours": 0.79, "longest_run": "Our DFT code, HSEsol finite-difference Γ-point phonons with their ground state (2 atoms, 22×22×22 k-mesh): 88 s on 32 vCPUs (Intel Xeon)"}, {"method": "PBE0", "program": "our DFT code", "structure_from": "PBE0", "calculation": "lattice dynamics at Γ", "magnetic_order_of_its_ground_state": "ferromagnetic, too faint to trust", "qualified_as": {"highest phonon at Γ with LO–TO splitting": "the same as without the splitting, since it is a metal in PBE0", "LO phonon at Γ": "the same as its TO mode, since it is a metal in this method"}, "values": {"highest phonon at Γ without LO–TO splitting": 549, "highest phonon at Γ with LO–TO splitting": 549, "TO phonon at Γ": 549, "LO phonon at Γ": 549}, "vCPU_hours": 1.2, "longest_run": "Our DFT code, PBE0 finite-difference Γ-point phonons with their ground state (2 atoms, 22×22×22 k-mesh, spin-polarised): 2.2 min on 32 vCPUs (AMD EPYC)"}, {"method": "r²SCAN0", "program": "our DFT code", "structure_from": "r²SCAN0", "calculation": "lattice dynamics at Γ", "qualified_as": {"highest phonon at Γ with LO–TO splitting": "the same as without the splitting, since it is a metal in r²SCAN0", "LO phonon at Γ": "the same as its TO mode, since it is a metal in this method"}, "values": {"highest phonon at Γ without LO–TO splitting": 554, "highest phonon at Γ with LO–TO splitting": 554, "TO phonon at Γ": 554, "LO phonon at Γ": 554}, "vCPU_hours": 2.1, "longest_run": "Our DFT code, r²SCAN0 finite-difference Γ-point phonons with their ground state (2 atoms, 22×22×22 k-mesh): 7.9 min on 16 vCPUs (Intel Xeon)"}, {"method": "r²SCANh", "program": "our DFT code", "structure_from": "r²SCANh", "calculation": "lattice dynamics at Γ", "qualified_as": {"highest phonon at Γ with LO–TO splitting": "the same as without the splitting, since it is a metal in r²SCANh", "LO phonon at Γ": "the same as its TO mode, since it is a metal in this method"}, "values": {"highest phonon at Γ without LO–TO splitting": 536, "highest phonon at Γ with LO–TO splitting": 536, "TO phonon at Γ": 536, "LO phonon at Γ": 536}, "vCPU_hours": 0.55, "longest_run": "Our DFT code, r²SCANh finite-difference Γ-point phonons with their ground state (2 atoms, 22×22×22 k-mesh): 61 s on 32 vCPUs (AMD EPYC)"}]}, "without_a_value": [{"methods": ["the dielectric response, on r²SCAN in our DFT code"], "why": "Our set-up doesn't run it: A permittivity needs an insulator, and this crystal has no gap, or almost none. That goes by its ground state in r²SCAN, and not by the real crystal."}, {"methods": ["the dielectric response, on HSE06 in our DFT code"], "why": "Our set-up doesn't run it: A permittivity needs an insulator, and this crystal has no gap, or almost none. That goes by its ground state in HSE06, and not by the real crystal."}, {"methods": ["the dielectric response, on HSE06+D3 in our DFT code"], "why": "Our set-up doesn't run it: A permittivity needs an insulator, and this crystal has no gap, or almost none. That goes by its ground state in HSE06+D3, and not by the real crystal."}, {"methods": ["the dielectric response, on HSEsol in our DFT code"], "why": "Our set-up doesn't run it: A permittivity needs an insulator, and this crystal has no gap, or almost none. That goes by its ground state in HSEsol, and not by the real crystal."}, {"methods": ["the dielectric response, on PBE0 in our DFT code"], "why": "Our set-up doesn't run it: A permittivity needs an insulator, and this crystal has no gap, or almost none. That goes by its ground state in PBE0, and not by the real crystal."}, {"methods": ["the dielectric response, on B3LYP in our DFT code"], "why": "Our set-up doesn't run it: A permittivity needs an insulator, and this crystal has no gap, or almost none. That goes by its ground state in B3LYP, and not by the real crystal."}, {"methods": ["the dielectric response, on r²SCANh in our DFT code"], "why": "Our set-up doesn't run it: A permittivity needs an insulator, and this crystal has no gap, or almost none. That goes by its ground state in r²SCANh, and not by the real crystal."}, {"methods": ["the dielectric response, on r²SCAN0 in our DFT code"], "why": "Our set-up doesn't run it: A permittivity needs an insulator, and this crystal has no gap, or almost none. That goes by its ground state in r²SCAN0, and not by the real crystal."}, {"methods": ["the dielectric response, on LDA in our DFT code"], "why": "Our set-up doesn't run it: A permittivity needs an insulator, and this crystal has no gap, or almost none. That goes by its ground state in LDA, and not by the real crystal."}, {"methods": ["the dielectric response, on PBEsol in our DFT code"], "why": "Our set-up doesn't run it: A permittivity needs an insulator, and this crystal has no gap, or almost none. That goes by its ground state in PBEsol, and not by the real crystal."}, {"methods": ["the dielectric response, on RPBE in our DFT code"], "why": "Our set-up doesn't run it: A permittivity needs an insulator, and this crystal has no gap, or almost none. That goes by its ground state in RPBE, and not by the real crystal."}, {"methods": ["the dielectric response, on revPBE in our DFT code"], "why": "Our set-up doesn't run it: A permittivity needs an insulator, and this crystal has no gap, or almost none. That goes by its ground state in revPBE, and not by the real crystal."}, {"methods": ["the dielectric response, on BLYP in our DFT code"], "why": "Our set-up doesn't run it: A permittivity needs an insulator, and this crystal has no gap, or almost none. That goes by its ground state in BLYP, and not by the real crystal."}, {"methods": ["the dielectric response, on revPBE+D3 in our DFT code"], "why": "Our set-up doesn't run it: A permittivity needs an insulator, and this crystal has no gap, or almost none. That goes by its ground state in revPBE+D3, and not by the real crystal."}, {"methods": ["the dielectric response, on r²SCAN+rVV10 in our DFT code"], "why": "Our set-up doesn't run it: A permittivity needs an insulator, and this crystal has no gap, or almost none. That goes by its ground state in r²SCAN+rVV10, and not by the real crystal."}, {"methods": ["the dielectric response, on r²SCAN+D3 in our DFT code"], "why": "Our set-up doesn't run it: A permittivity needs an insulator, and this crystal has no gap, or almost none. That goes by its ground state in r²SCAN+D3, and not by the real crystal."}, {"methods": ["the dielectric response, on r²SCAN+D4 in our DFT code"], "why": "Our set-up doesn't run it: A permittivity needs an insulator, and this crystal has no gap, or almost none. That goes by its ground state in r²SCAN+D4, and not by the real crystal."}, {"methods": ["the dielectric response, on PBE in our DFT code"], "why": "Our set-up doesn't run it: A permittivity needs an insulator, and this crystal has no gap, or almost none. That goes by its ground state in PBE, and not by the real crystal."}, {"methods": ["the dielectric response, on PBE+D3 in our DFT code"], "why": "Our set-up doesn't run it: A permittivity needs an insulator, and this crystal has no gap, or almost none. That goes by its ground state in PBE+D3, and not by the real crystal."}]}